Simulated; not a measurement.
{"formula": "TiSe2", "space_group": "P-3m1", "property": "the elastic constants, and the bulk, shear and Young's moduli", "method": {"name": "small strains, starting from the crystal as relaxed in r²SCAN+D4", "program": "our DFT code", "run_in": "r²SCAN+D4", "as_run": ["Our DFT code strained the relaxed crystal, in r²SCAN+D4."], "by_quantity": ["bulk modulus: r²SCAN+D4, Hill's mean"], "in_general": "The cell is strained slightly along each independent direction, its atoms are relaxed, and the elastic constants are read from the stresses, in the ground state's own method and magnetic order. The moduli are Hill's means for a dense polycrystal at 0 K. They say how a perfect crystal gives at first, and nothing of when it yields or breaks. Our DFT code, VASP or ABINIT gives the forces and stresses, and our own scripts fit the constants to them. Outside our DFT code they also relax the atoms, and they correct VASP's stress for its cutoff."}, "notes": ["Our DFT code strained the relaxed crystal, in r²SCAN+D4."], "caution": "Some of these results are doubtful; see the notes after them.", "structure": {"cell": {"a": 3.548, "c": 6.144}, "sites": [["Ti", "1a", 0, 0, 0], ["Se", "2d", "1/3", "2/3", 0.2472]], "relaxed_in": "r²SCAN+D4", "starting_structure": "a measured one from the Crystallography Open Database"}, "values": {"bulk_modulus_in_GPa": 34, "shear_modulus_in_GPa": 23, "Young's_modulus_in_GPa": 57}, "notes_on_the_results": {"notes": ["Elastic constants in GPa (atoms relaxed under strains of about 2%, x along a and y in the plane of a and b): C₁₁ = 117, C₁₂ = 26.1, C₁₃ = 10.3, C₃₃ = 34.1, C₄₄ = 11.4, C₁₄ = −3.3.", "A polycrystal, by Hill's mean: bulk modulus 33.8 GPa, shear modulus 23.3 GPa, Young's modulus 56.8 GPa, Poisson's ratio 0.22. The crystal is so anisotropic that the mean is only a rough guide, since Reuss's and Voigt's bounds put the bulk modulus between 27.4 and 40.1 GPa and the shear modulus between 18.1 and 28.4 GPa.", "A scan of these strained cells with the program dftd4 found no sharp step in D4."]}, "run_times": {"this_calculation": ["Our DFT code, r²SCAN+D4 relaxation in a fixed cell for the elastic constants, 5 runs (3 atoms, 5,292 k-points): from 11 s (3 steps) to 3.2 min (4 steps) on 16 vCPUs, summing to 6.1 min.", "dftd4, D4 dispersion coefficients under strain (3 atoms): 1 s on 4 vCPUs (Intel Xeon).", "Together these used 97 vCPU-minutes."]}}